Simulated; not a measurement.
{"formula": "TiB", "space_group": "Pnma", "property": "relaxed structure and ground state", "method": {"name": "r²SCAN", "program": "dft", "in_general": "The crystal is relaxed with density functional theory in a plane-wave PAW code, using r²SCAN, a meta-GGA functional, with spin. DFT starts from a learned potential's guess (PET-MAD or PET-OMat) where that lies near the starting structure, and from the starting structure too where the guess goes far. A few collinear magnetic orders are tried wherever a moment survives, and the relaxation keeps the starting symmetry unless such an order lowers it. All this is at 0 K, for perfectly ordered crystals, without zero-point energy, spin–orbit coupling, a Hubbard U or long-range dispersion forces."}, "values": {"volume_Å3_per_atom": 10.59, "density_g_per_cm3": 4.6, "formation_energy_eV_per_atom": -0.893, "cohesive_energy_eV_per_atom": 6.33, "band_gap_eV": 0.0, "magnetic_order": "none"}, "structure": {"cell": {"a": 6.102, "b": 3.048, "c": 4.557}, "sites": [["Ti", "4c", 0.1776, 0.25, 0.1225], ["B", "4c", 0.0301, 0.25, 0.5995]], "relaxed_in": "r²SCAN", "starting_structure": "a measured one from the Crystallography Open Database", "before_relaxation": {"space_group": "Pnma", "cell": {"a": 6.12, "b": 3.06, "c": 4.56}, "sites": [["Ti", "4c", 0.177, 0.25, 0.123], ["B", "4c", 0.029, 0.25, 0.603]]}}, "measured": ["Measured at an unlisted temperature: a = 6.120 Å, b = 3.060 Å and c = 4.560 Å (Wyckoff, Crystal Structures, volume 1, 1963; COD 9008946). The relaxed volume is 0.8% smaller. In the measured cell, the relaxed fractional coordinates put every atom within 0.02 Å of its measured place."], "notes_on_the_results": {"notes": ["Relaxed TiB: space group Pnma, 8 atoms in the primitive cell, 10.59 Å³ per atom, 4.60 g/cm³", "Neighbours: Ti has 7 B (5 at 2.35, 1 at 2.38 and 1 at 2.55 Å) and 10 Ti (6 at 2.88, 2 at 3.05 and 2 at 3.26 Å). B has 2 B at 1.81 Å (115° apart) and 7 Ti (5 at 2.35, 1 at 2.38 and 1 at 2.55 Å).", "Formation energy: −0.893 eV per atom, from ω-Ti (space group P6/mmm, lower in r²SCAN than its usual form) and α-rhombohedral B (space group R-3m).", "Cohesive energy: 6.33 eV per atom, from free atoms. The elements' own are Ti 4.68, B 6.19. The calculated values leave out spin–orbit coupling.", "Magnetism: no moments. No lower state came from starting with parallel spins.", "Band gap (r²SCAN): none, so it is a metal. The density of states at the Fermi level, averaged over about 0.1 eV, is 0.45 per eV per atom."]}, "run_times": {"this_calculation": ["r²SCAN single point, 5 runs (8 atoms): from 4 s (360 k-points, light settings) to 7 s (1,008 k-points) on 4 vCPUs (AMD EPYC), summing to 29 s.", "r²SCAN relaxation (8 atoms, 432 k-points, 7 steps): 5 s on 16 vCPUs (AMD EPYC).", "r²SCAN single point with band energies (8 atoms, 500 k-points, bands at 420 k-points): 9 s on 16 vCPUs (AMD EPYC).", "Together these used 5.7 vCPU-minutes."]}}